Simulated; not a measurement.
{"formula": "Ca3GaN3", "space_group": "P6_3/m", "property": "dielectric response", "method": {"name": "r²SCAN perturbation theory, at 0 K", "program": "dft", "known_error": "In our tests against measurements, in r²SCAN, electronic permittivities of main-group and closed-shell compounds were typically 4% too high (65 crystals), and static ones under 20 were 4% off (85, mostly measured at room temperature)."}, "notes": ["In our tests on crystals that have gaps under 1.5 eV and no Pb or Bi, the electronic permittivity was up to 40% off.", "The indices and the reflectance, at normal incidence, hold well below the gap and above the vibrations, and the polarisability is by Clausius and Mossotti's relation. A single permittivity is a mean over directions, and the single index and the reflectance follow from the mean electronic permittivity. The principal indices are listed lowest first, and the birefringence is their spread.", "Tensors have x along a and y in the plane of a and b, and a Born tensor is that of the atom at its site's listed position, with a row for each direction of the field.", "The listed frequencies are harmonic, at Γ and transverse, with each degenerate set given once. Stability away from Γ wasn't calculated.", "The remaining notes are on the crystal's structure and ground state.", "The gap in r²SCAN is typically 20 to 30% too narrow, by our tests."], "caution": "Some of these results are doubtful; see the notes after them.", "values": {"static_permittivity": 13.6, "electronic_permittivity": 5.83, "ionic_permittivity": 7.74, "refractive_index": 2.41, "principal_refractive_indices": [2.186, 2.52, 2.52], "birefringence": 0.334, "reflectance_below_the_gap": 0.172, "electronic_polarisability_Å3_per_formula_unit": 16.5, "static_permittivity_tensor": [[13.6, 0, 0], [0, 13.6, 0], [0, 0, 13.6]], "electronic_permittivity_tensor": [[6.35, 0, 0], [0, 6.35, 0], [0, 0, 4.78]], "born_charges_e": [{"site": "Ca", "mean": 2.21, "tensor": [[1.77, -0.57, 0], [-0.61, 2.58, 0], [0, 0, 2.29]]}, {"site": "Ga", "mean": 1.7, "tensor": [[2.56, 0.07, 0], [-0.07, 2.56, 0], [0, 0, -0.01]]}, {"site": "N", "mean": -2.78, "tensor": [[-3.23, -0.22, 0], [-0.13, -2.82, 0], [0, 0, -2.29]]}], "infrared_active_frequencies_cm-1": [176, 201, 288, 302, 386, 608], "permittivity_that_each_adds": [0.76, 0.44, 1.13, 2.17, 2.64, 0.58], "other_optical_frequencies_cm-1": [135, 143, 173, 173, 186, 204, 214, 253, 258, 266, 294, 294, 318, 328, 362, 385, 438, 587, 625, 632], "highest_polar_longitudinal_frequency_cm-1": 672}, "structure": {"cell": {"a": 7.157, "c": 5.05}, "sites": [["Ca", "6h", 0.3515, 0.069, 0.25], ["Ga", "2c", "1/3", "2/3", 0.25], ["N", "6h", 0.0832, 0.6934, 0.25]], "relaxed_in": "r²SCAN", "starting_structure": "a calculated one from the Materials Project"}, "ground_state": {"method": "r²SCAN", "program": "dft", "energy_above_hull_meV_per_atom": 0, "magnetic_order": "none"}, "notes_on_the_results": {"notes": ["The k-mesh may be coarse for the vibrations. It wasn't refined further, since a small error in their forces would change the static permittivity by under 4%.", "Of the 7.74 that the ions add to the mean permittivity, 2.64 comes from the vibration at 386 cm⁻¹ (kinetic energy 86% N), 2.17 from that at 302 cm⁻¹ (82% N and 11% Ca) and 1.13 from that at 288 cm⁻¹ (68% Ca and 26% Ga). The lowest vibration that adds 0.1 or more is at 176 cm⁻¹ (63% Ga and 37% Ca), and adds 0.76. The polar vibrations' mean frequency, weighted by what each adds and taken over inverse squares, is 289 cm⁻¹.", "The lowest optical vibration's kinetic energy is 47% Ga and 44% Ca, and the highest one's 100% N.", "The structure's symmetry forbids piezoelectricity.", "The remaining notes are on the crystal's structure and ground state.", "Learned potentials relaxed some other structures of this formula and put them higher, and DFT didn't calculate them, so one may still be lower."]}, "run_times": {"this_property": ["r²SCAN DFPT Γ-point phonons, permittivity and Born charges with their ground state (14 atoms, 96 k-points, further k-points of its own for the field's response): 48 s on 16 vCPUs (AMD EPYC)."]}}